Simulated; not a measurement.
{"formula": "Cs2NaAlF6", "space_group": "R-3m", "property": "infrared spectrum", "method": {"name": "r²SCAN, from the harmonic vibrations at Γ and the Born charges", "program": "dft", "known_error": "In our tests of r²SCAN on 200 measured infrared and Raman lines of 41 crystals, half of the frequencies were within 1.6% and nine in ten within 7%, soft ones worst, but no intensity was compared with a measurement."}, "notes": ["By symmetry, the optical modes are 7A1g + 9Eg, seen in Raman spectra alone; 8A2u + 10Eu, seen in infrared spectra alone; and 2A1u + 2A2g, seen in neither.", "Only a few kinds of bond are examined in naming a mode's motion, so it may also stretch others.", "The lines are at their harmonic, transverse frequencies. Stability away from Γ wasn't calculated. Intensities are areas, averaged over directions and for a mole of the formula as it's written. A relative one has the largest as 100, and is null where symmetry forbids the line. Brackets give the direction of the field that is absorbed. Only the main shares of the kinetic energy are given.", "The remaining notes are on the crystal's structure and ground state.", "The gap of a halide in r²SCAN is typically 25 to 35% too narrow, by our tests."], "caution": "The crystal's structure or ground state is in some doubt; see the notes after the results.", "structure": {"cell": {"a": 6.168, "c": 29.746}, "sites": [["Cs", "6c", 0, 0, 0.128], ["Cs", "6c", 0, 0, 0.2808], ["Na", "6c", 0, 0, 0.402], ["Al", "3a", 0, 0, 0], ["Al", "3b", 0, 0, 0.5], ["F", "18h", 0.1368, 0.8632, 0.4635], ["F", "18h", 0.1411, 0.8589, 0.035]], "relaxed_in": "r²SCAN", "starting_structure": "a measured one from the Crystallography Open Database"}, "values": {"infrared_active_lines": 18, "strongest_line_cm-1": 543, "its_intensity_km_per_mol": 709, "total_intensity_km_per_mol": 2240, "highest_polar_longitudinal_frequency_cm-1": 636, "lines": [{"frequency_cm-1": 58, "symmetry": "Eu (⊥ c)", "relative_intensity": 0, "raman_active": false, "kinetic_energy": "Cs 78%, F 17%"}, {"frequency_cm-1": 58, "symmetry": "Eg", "relative_intensity": null, "raman_active": true, "kinetic_energy": "Cs 84%"}, {"frequency_cm-1": 62, "symmetry": "A1g", "relative_intensity": null, "raman_active": true, "kinetic_energy": "Cs 99%"}, {"frequency_cm-1": 68, "symmetry": "A2u (∥ c)", "relative_intensity": 1, "raman_active": false, "kinetic_energy": "Cs 91%"}, {"frequency_cm-1": 81, "symmetry": "A1g", "relative_intensity": null, "raman_active": true, "kinetic_energy": "Cs 99%"}, {"frequency_cm-1": 82, "symmetry": "Eg", "relative_intensity": null, "raman_active": true, "kinetic_energy": "Cs 99%"}, {"frequency_cm-1": 96, "symmetry": "A2u (∥ c)", "relative_intensity": 8, "raman_active": false, "kinetic_energy": "Cs 46%, F 37%"}, {"frequency_cm-1": 103, "symmetry": "Eg", "relative_intensity": null, "raman_active": true, "kinetic_energy": "F 84%", "motion": "turns AlF₆ groups"}, {"frequency_cm-1": 104, "symmetry": "Eu (⊥ c)", "relative_intensity": 14, "raman_active": false, "kinetic_energy": "F 48%, Cs 34%", "motion": "shifts AlF₆ groups"}, {"frequency_cm-1": 112, "symmetry": "A2g", "relative_intensity": null, "raman_active": false, "kinetic_energy": "F 100%", "motion": "turns AlF₆ groups"}, {"frequency_cm-1": 121, "symmetry": "A2g", "relative_intensity": null, "raman_active": false, "kinetic_energy": "F 100%", "motion": "turns AlF₆ groups"}, {"frequency_cm-1": 124, "symmetry": "Eu (⊥ c)", "relative_intensity": 13, "raman_active": false, "kinetic_energy": "F 61%, Cs 26%", "motion": "shifts AlF₆ groups"}, {"frequency_cm-1": 138, "symmetry": "Eg", "relative_intensity": null, "raman_active": true, "kinetic_energy": "F 90%", "motion": "turns AlF₆ groups"}, {"frequency_cm-1": 151, "symmetry": "A2u (∥ c)", "relative_intensity": 1, "raman_active": false, "kinetic_energy": "F 71%, Al 23%", "motion": "shifts AlF₆ groups"}, {"frequency_cm-1": 195, "symmetry": "Eu (⊥ c)", "relative_intensity": 24, "raman_active": false, "kinetic_energy": "Na 68%, F 30%"}, {"frequency_cm-1": 198, "symmetry": "Eg", "relative_intensity": null, "raman_active": true, "kinetic_energy": "Na 85%"}, {"frequency_cm-1": 204, "symmetry": "A1u", "relative_intensity": null, "raman_active": false, "kinetic_energy": "F 100%", "motion": "bends AlF₆ groups"}, {"frequency_cm-1": 208, "symmetry": "Eu (⊥ c)", "relative_intensity": 3, "raman_active": false, "kinetic_energy": "F 87%", "motion": "bends AlF₆ groups"}, {"frequency_cm-1": 220, "symmetry": "A1u", "relative_intensity": null, "raman_active": false, "kinetic_energy": "F 100%", "motion": "bends AlF₆ groups"}, {"frequency_cm-1": 229, "symmetry": "A1g", "relative_intensity": null, "raman_active": true, "kinetic_energy": "Na 91%"}, {"frequency_cm-1": 241, "symmetry": "A2u (∥ c)", "relative_intensity": 24, "raman_active": false, "kinetic_energy": "Na 77%, F 22%"}, {"frequency_cm-1": 248, "symmetry": "Eu (⊥ c)", "relative_intensity": 0, "raman_active": false, "kinetic_energy": "F 98%", "motion": "bends AlF₆ groups"}, {"frequency_cm-1": 304, "symmetry": "Eg", "relative_intensity": null, "raman_active": true, "kinetic_energy": "F 100%", "motion": "bends AlF₆ groups"}, {"frequency_cm-1": 306, "symmetry": "A1g", "relative_intensity": null, "raman_active": true, "kinetic_energy": "F 99%", "motion": "bends AlF₆ groups"}, {"frequency_cm-1": 314, "symmetry": "Eg", "relative_intensity": null, "raman_active": true, "kinetic_energy": "F 100%", "motion": "bends AlF₆ groups"}, {"frequency_cm-1": 350, "symmetry": "A1g", "relative_intensity": null, "raman_active": true, "kinetic_energy": "F 94%", "motion": "bends AlF₆ groups"}, {"frequency_cm-1": 368, "symmetry": "Eu (⊥ c)", "relative_intensity": 16, "raman_active": false, "kinetic_energy": "F 83%, Al 16%", "motion": "bends AlF₆ groups"}, {"frequency_cm-1": 368, "symmetry": "Eg", "relative_intensity": null, "raman_active": true, "kinetic_energy": "F 99%", "motion": "stretches Al–F antisymmetrically"}, {"frequency_cm-1": 371, "symmetry": "Eg", "relative_intensity": null, "raman_active": true, "kinetic_energy": "F 100%", "motion": "stretches Al–F antisymmetrically"}, {"frequency_cm-1": 377, "symmetry": "A2u (∥ c)", "relative_intensity": 3, "raman_active": false, "kinetic_energy": "F 81%, Al 17%", "motion": "bends AlF₆ groups"}, {"frequency_cm-1": 379, "symmetry": "Eu (⊥ c)", "relative_intensity": 6, "raman_active": false, "kinetic_energy": "F 77%, Al 21%", "motion": "bends AlF₆ groups"}, {"frequency_cm-1": 411, "symmetry": "A2u (∥ c)", "relative_intensity": 4, "raman_active": false, "kinetic_energy": "F 86%", "motion": "bends AlF₆ groups"}, {"frequency_cm-1": 520, "symmetry": "A1g", "relative_intensity": null, "raman_active": true, "kinetic_energy": "F 100%", "motion": "stretches Al–F symmetrically"}, {"frequency_cm-1": 524, "symmetry": "A1g", "relative_intensity": null, "raman_active": true, "kinetic_energy": "F 99%", "motion": "stretches Al–F symmetrically"}, {"frequency_cm-1": 543, "symmetry": "Eu (⊥ c)", "relative_intensity": 100, "raman_active": false, "kinetic_energy": "Al 63%, F 37%", "motion": "stretches Al–F antisymmetrically"}, {"frequency_cm-1": 557, "symmetry": "A2u (∥ c)", "relative_intensity": 57, "raman_active": false, "kinetic_energy": "Al 63%, F 36%", "motion": "stretches Al–F antisymmetrically"}, {"frequency_cm-1": 558, "symmetry": "Eu (⊥ c)", "relative_intensity": 37, "raman_active": false, "kinetic_energy": "Al 64%, F 35%", "motion": "stretches Al–F antisymmetrically"}, {"frequency_cm-1": 624, "symmetry": "A2u (∥ c)", "relative_intensity": 4, "raman_active": false, "kinetic_energy": "Al 67%, F 33%", "motion": "stretches Al–F antisymmetrically"}]}, "ground_state": {"method": "r²SCAN", "program": "dft", "energy_above_hull_meV_per_atom": 0, "magnetic_order": "none"}, "notes_on_the_results": {"notes": ["The Born charges, as means over directions and each element's atoms, are 1.35 for Cs, 1.11 for Na, 2.81 for Al and −1.10 for F.", "The remaining notes are on the crystal's structure and ground state.", "Learned potentials relaxed some other structures of this formula and put them higher, and DFT didn't calculate them, so one may still be lower."]}, "run_times": {"this_property": ["r²SCAN DFPT Γ-point phonons, permittivity and Born charges with their ground state (20 atoms, 32 k-points, further k-points of its own for the field's response): 33 s on 16 vCPUs (AMD EPYC)."]}}